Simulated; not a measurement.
{"formula": "Yb3Os2O10", "space_group": "C2/m", "property": "a calculation that gave no result", "of": {"calculation": "a calculation of field gradients", "settings": {"element": "Os", "spin_orbit": false}}, "method": {"name": "a calculation of field gradients, for the crystal as relaxed in r²SCAN", "program": "dft"}, "notes": ["The remaining notes are on the crystal's structure and ground state.", "r²SCAN binds trivalent Yb too weakly, by about 0.6 eV for each Yb atom beyond its usual error, and divalent YbCl₂ by 0.4, in our tests against measurement. It also puts Yb's filled 4f levels too high, which narrows the gap of a compound of divalent Yb or closes it.", "r²SCAN can give a metal moments that are too large, or that the real one lacks, and can choose the wrong order."], "caution": "The crystal's structure or ground state is in some doubt; see the notes after the results.", "structure": {"cell": {"a": 7.5, "b": 7.509, "c": 6.785, "beta": 113.96}, "sites": [["Yb", "2a", 0, 0, 0], ["Yb", "4h", 0, 0.2538, 0.5], ["Os", "4i", 0.3679, 0, 0.8211], ["O", "4i", 0.0891, 0, 0.7139], ["O", "4i", 0.3407, 0, 0.0947], ["O", "4i", 0.3361, 0, 0.5245], ["O", "8j", 0.1328, 0.2522, 0.2157]], "relaxed_in": "r²SCAN", "starting_structure": "a guess, made by putting other elements into another crystal's structure, and relaxing or resizing it with learned potentials"}, "ground_state": {"method": "r²SCAN", "program": "dft", "energy_above_hull_meV_per_atom": 47, "magnetic_order": "antiferromagnetic", "kind_of_order_is_decided_in_this_method": false}, "notes_on_the_results": {"notes": ["The electrons settled in another state when they were calculated again.", "The remaining notes are on the crystal's structure and ground state.", "The magnetic order is undecided, since the lowest states are too close to rank with confidence.", "With an open 4f shell on Yb, the crystal may really have a gap: in our tests r²SCAN left none in NaYbS₂, to which HSE06 gave 2.2 eV.", "The ground state leaves out spin–orbit coupling, which is strong on Os, and can change or remove the moments, and with them the order and any gap.", "A further run with spin–orbit coupling ended with markedly other moments than the ground state's, which may or may not be the coupling's doing."]}, "run_times": {"this_calculation": ["r²SCAN single point with electric field gradients, with its SCF unconverged, 5 runs (30 atoms, spin-polarised, 800 eV cutoff): from 17 min to 98 min (both of those: 180 k-points) on 16 vCPUs (Intel Xeon), summing to 3.8 h.", "r²SCAN single point with electric field gradients, 4 runs (30 atoms, spin-polarised, 800 eV cutoff): from 26 min (180 k-points) to 38 min (336 k-points) on 32 vCPUs (Intel Xeon), summing to 2.1 h.", "Together these used 129 vCPU-hours."]}}